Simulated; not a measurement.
{"formula": "TiPd6Au", "space_group": "P4/mmm", "property": "Bader charges", "method": {"name": "r²SCAN, with Bader's analysis of the density", "program": "our DFT code", "known_error": "In our tests on over 100 crystals, our DFT code's and VASP's mean charges of an element differed by 0.01 e in the median, and by about 0.3 e at most, in perchlorates, where our DFT code's match a calculation with all the electrons."}, "notes": ["Sites are numbered by element in the order of the structure's list, and are given only where an element's atoms differ by 0.05 e or more.", "A Bader charge is not an oxidation state: in a salt it's usually smaller, and in an alloy it also counts how the atoms share the space.", "Our own script averages the atoms' charges, and gives any maximum of the density on a bond between two like atoms of a non-metal or metalloid to those atoms.", "Electrons between the atoms, as in an electride, count as an atom's unless the density has a maximum there.", "The values leave out spin–orbit coupling."], "structure": {"cell": {"a": 5.597, "c": 3.874}, "sites": [["Ti", "1a", 0, 0, 0], ["Pd", "2f", 0, 0.5, 0], ["Pd", "4k", 0.2425, 0.2425, 0.5], ["Au", "1c", 0.5, 0.5, 0]], "relaxed_in": "r²SCAN", "starting_structure": "a calculated one from the Alexandria database"}, "values": {"mean_charges_e": {"Ti": 1.61, "Pd": -0.24, "Au": -0.2}, "charges_of_unlike_sites_e": {"Pd1": -0.2, "Pd2": -0.26}, "mean_basin_volumes_Å3": {"Ti": 9.6, "Pd": 15.7, "Au": 17.3}}, "ground_state": {"method": "r²SCAN", "program": "our DFT code", "energy_above_hull_meV_per_atom": 5, "magnetic_order": "none"}, "run_times": {"this_property": ["Our DFT code, r²SCAN single point with Bader charges (8 atoms, 784 k-points): 23 s on 4 vCPUs (AMD EPYC)."]}}